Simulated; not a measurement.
{"formula": "Tl3NbSe4", "space_group": "I-43m", "property": "Bader charges", "method": {"name": "r²SCAN+rVV10, with Bader's analysis of the density", "program": "our DFT code", "known_error": "In our tests on over 100 crystals, our DFT code's and VASP's mean charges of an element differed by 0.01 e in the median, and by about 0.3 e at most, in perchlorates, where our DFT code's match a calculation with all the electrons."}, "notes": ["A Bader charge is not an oxidation state: in a salt it's usually smaller, and in an alloy it also counts how the atoms share the space.", "Our own script averages the atoms' charges, and gives any maximum of the density on a bond between two like atoms of a non-metal or metalloid to those atoms.", "The values leave out spin–orbit coupling.", "The remaining notes are on the crystal's structure and ground state.", "The gap in r²SCAN+rVV10 is typically 20 to 30% too narrow, by our tests.", "With spin–orbit coupling a gap in r²SCAN+rVV10 is usually too narrow, so it needn't be nearer the real one than the gap without."], "values": {"mean_charges_e": {"Tl": 0.56, "Nb": 1.67, "Se": -0.84}, "mean_basin_volumes_Å3": {"Tl": 30.2, "Nb": 15.6, "Se": 34.1}}, "structure": {"cell": {"a": 7.858}, "sites": [["Tl", "6b", 0, 0.5, 0.5], ["Nb", "2a", 0, 0, 0], ["Se", "8c", 0.1768, 0.1768, 0.1768]], "relaxed_in": "r²SCAN+rVV10", "starting_structure": "a calculated one from the Materials Project"}, "ground_state": {"method": "r²SCAN+rVV10", "program": "our DFT code", "energy_above_hull_meV_per_atom": 0, "magnetic_order": "none"}, "run_times": {"this_property": ["Our DFT code, r²SCAN+rVV10 single point with Bader charges (8 atoms, 6×6×6 k-mesh): 18 s on 4 vCPUs (AMD EPYC)."]}}